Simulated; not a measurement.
{"step": "AlF* + H* → Al* + HF*", "face": "Al₃Ta(110)", "about": "Part of a network of reactions for the thermal atomic layer deposition of Al3Ta on itself. The slab was cut from the crystal at rev-vdW-DF2's lattice (a = 3.846, c = 8.550 Å), and is 8.1 Å thick, with its lowest 57% of atoms held and Al outermost. In rev-vdW-DF2 it had the lowest surface energy of 23 endings of 9 low-index faces that aren't polar, each in its smallest cell, at chemical potentials midway between those of the film's equilibria with its two neighbouring solids. In rev-vdW-DF2's tests of this slab with Cl, CO and an adatom, a finer k-mesh than the energies' moved an energy of adsorption by up to 0.01 eV (0.7%), a wider cell (where the site was the same) by 0.01 eV (0.6%), and more held layers by 0.04 eV (2.3%), where the percentages are of those energies' mean size.", "method": "Plane-wave PAW DFT in our DFT code. rev-vdW-DF2 made the structures and vibrations, from starts that learned potentials proposed, and r²SCAN+rVV10, optB88-vdW and RPBE are single points on those structures. optB88-vdW is close kin to rev-vdW-DF2, so their agreement shows little, and RPBE has no dispersion, so it binds large fragments too weakly. A star marks what is adsorbed. Each fragment is alone in its cell on a clean face, where a film that grows is crowded and rough. Energies are electronic, with no zero-point energy unless they say so. The slab is Al66Ta18, with its lowest 48 atoms held, in a cell of 1.40 nm² by 25 Å, with a dipole correction. Its k-mesh is 2×2 shifted for structures and 3×3 for energies, which are extrapolated from a Gaussian smearing of 0.2 eV. Each energy had a search for lower electronic states. rev-vdW-DF2's also tested for a magnet, and the other methods have spin only where it found one. Wavenumbers are with the slab held still, so by the reduced mass the stretch of a bond to one of its atoms is too low, by up to about half where that atom is much the lighter. Reactants and products are each at their lowest found, and apart, from runs that aren't among those timed here. Atoms count as bonded within 1.22 times the sum of their covalent radii plus 0.1 Å, and hollows of different stacking aren't told apart.", "search": "The learned potential PET-MAD began 36 scans and 80 guesses with the bonds half made, and refined the lowest, which it also tried at 24 other places. Another learned potential climbed from 32 copies of the lowest tops. DFT tried 4 of the lowest paths, and a lower one may exist. Moves between sites and conformers are taken to be faster than the step. One calculator jumped between all these structures, which is the likely cause of any warning on its trajectory's energy.", "known_errors": ["Against 15 barriers of small molecules on Ru, Rh, Ir and NiAl, derived from measurements (three are those of functionals that match molecular beams, one of them RPBE), the mean absolute error was 0.41 eV (46% of the mean size) in rev-vdW-DF2, 0.50 (55%) in r²SCAN+rVV10, 0.35 (39%) in optB88-vdW and 0.16 (18%) in RPBE. On average rev-vdW-DF2 put the 7 from the gas 0.56 eV (77%) too low, the 5 splittings on the surface 0.29 eV (31%) too low and the 3 recombinations 0.28 eV (22%) too high. In rev-vdW-DF2, 29 differences between them of over 0.2 eV (0.87 on average) were 58% off, and 86% had the right sign. So rev-vdW-DF2 missed our pass mark (0.2 eV and 25%, with differences under 50% off and 85% right in sign). RPBE met it. Trends between faces are barely tested. No measured case had a halogen, a precursor or a large ligand, or was on Mo or a silicide.", "In all 26 whole reactions that were checked against tabulated enthalpies (of metal halides, carbonyls and RuO₄), all four methods put the way from the gaseous precursor to the film too far uphill, by a mean 1.6 to 1.9 eV a molecule (47% to 57% of the mean size). Their spread doesn't show this error, and how it's shared among the steps is unknown.", "A random 162 steps were searched again on PET-MAD alone, about three times as hard and from another seed. In rev-vdW-DF2 its top was over 0.1 eV lower (about 14% of a typical barrier) in 24, and that much higher in 11. Only 10 of the lower ones were converged saddles that lead to the products, and those were at most 0.5 eV lower.", "As a test of the program alone, VASP made r²SCAN+rVV10 single points on the same structures for 1099 steps of smaller fragments without spin. Its barriers differed from our DFT code's by a mean 0.004 eV (0.6% of their mean size), and by at most 0.03."], "outcome": "The top is a saddle that was converged on DFT's forces, with a negative curvature along its mode. DFT relaxations from its two sides gave the structures before and after it. Those could stop at 0.05 eV/Å, so either may be a shelf and no true minimum.", "top_above_the_reactants_eV": {"rev-vdW-DF2": 1.47, "r²SCAN+rVV10": 1.58, "optB88-vdW": 1.58, "RPBE": 1.61, "range": "0.14 eV, 9% of their mean size (0.11 eV without RPBE)"}, "reaction_energy_eV": {"rev-vdW-DF2": 1.1, "r²SCAN+rVV10": 1.17, "optB88-vdW": 1.2, "RPBE": 1.05, "range": "0.15 eV, 13% of their mean size (0.10 eV without RPBE)", "signs": "agree"}, "rates": {"about": "By transition-state theory, at kT/h over the highest in free energy of the top and the two sides, with no tunnelling, diffusion or count of equivalent paths. Where two fragments meet, a constant is per site, and is to be multiplied by both coverages. The adsorbate's atoms vibrate harmonically on a rigid slab, with imaginary modes and those under 50 cm⁻¹ raised to that, which understates the entropy of what is loosely bound.", "°C": [200, 300, 400], "forward": {"rev-vdW-DF2_zero_point_change_to_the_top_eV": -0.08, "rev-vdW-DF2_prefactor_over_the_top_at_300_°C_per_s": "4.1e+12", "log10_rate_constant_per_s": {"rev-vdW-DF2": [-2.2, 0.4, 2.3], "r²SCAN+rVV10": [-3.4, -0.6, 1.5], "optB88-vdW": [-3.4, -0.6, 1.4], "RPBE": [-3.7, -0.8, 1.2], "range": [1.5, 1.2, 1.1], "range_without_RPBE": [1.2, 1.0, 0.9]}}, "backward": {"rev-vdW-DF2_zero_point_change_to_the_top_eV": -0.15, "rev-vdW-DF2_prefactor_over_the_top_at_300_°C_per_s": "4.8e+11", "log10_rate_constant_per_s": {"rev-vdW-DF2": [9.4, 9.8, 10.1], "r²SCAN+rVV10": [8.9, 9.4, 9.7], "optB88-vdW": [9.2, 9.6, 9.9], "RPBE": [7.3, 8.1, 8.6], "range": [2.1, 1.7, 1.5], "range_without_RPBE": [0.5, 0.4, 0.4]}}}, "in_rev-vdW-DF2": {"apart": {"AlF*": "Al to 5 Al", "H*": "H to 2 Al", "Al*": "Al to 5 Al", "HF*": "no bond to the slab"}, "along_the_path": {"before": {"eV_against_the_top_on_the_structures_mesh": -1.48, "parting_Al1–F2_Å": 1.98, "forming_F2–H3_Å": 2.33, "bonded": "Al to 5 Al; F to 1 Al; H to 1 Al and 1 Ta"}, "top": {"eV_against_the_top_on_the_structures_mesh": 0.0, "parting_Al1–F2_Å": 1.98, "forming_F2–H3_Å": 1.2, "bonded": "Al to 5 Al"}, "after": {"eV_against_the_top_on_the_structures_mesh": -0.34, "parting_Al1–F2_Å": 3.81, "forming_F2–H3_Å": 0.95, "bonded": "Al to 5 Al"}}, "at_the_top": {"bonds_to_the_slab_Å": {"Al1–Al(s)": [2.77, 2.82, 2.86, 2.97, 3.05]}, "own_bonds_Å": {"Al1–F2": 1.98, "F2–H3": 1.2}, "bader_charge_e": -0.23, "bader_charges_e": {"Al1": 0.43, "F2": -0.83, "H3": 0.17}, "work_function_eV": {"clean": 4.01, "with_it": 4.16}, "largest_move_of_a_slab_atom_Å": 0.2, "wavenumbers_cm-1": "986i 67 100 167 188 198 448 497 776", "structure_Å": "Al1 0.00 0.00 1.50; F2 1.82 -0.37 2.17; H3 2.30 -0.65 1.11; Al(s) -0.34 0.03 -1.24; Al(s) -1.65 -2.04 0.11; Al(s) 1.03 2.18 0.04; Al(s) 1.00 -2.18 -0.05; Al(s) -1.66 2.11 0.06"}}, "run_times": ["a search for a fragment's poses with the learned potential PET-MAD (86 atoms): 171 s on 16 vCPUs (Intel Xeon).", "a search for a step's saddles with the learned potential PET-MAD (87 atoms): 2,794 s on 16 vCPUs (AMD EPYC).", "rev-vdW-DF2 search for a saddle and its ends in our DFT code, with the learned potential PET-MAD choosing the steps, 2 runs (87 atoms): 355 to 1,016 s each on 16 vCPUs (AMD EPYC).", "rev-vdW-DF2 relaxation of a slab in our DFT code (84 atoms): 35 s on 16 vCPUs (AMD EPYC).", "rev-vdW-DF2 single point on a slab in our DFT code, with a search for lower electronic states, 3 runs (84 to 87 atoms): 18 to 279 s each on 16 vCPUs (AMD EPYC, Intel Xeon).", "r²SCAN+rVV10 single point on a slab in our DFT code, with a search for lower electronic states, 2 runs (84 to 87 atoms): 126 to 414 s each on 16 vCPUs (AMD EPYC, Intel Xeon).", "optB88-vdW single point on a slab in our DFT code, with a search for lower electronic states, 2 runs (84 to 87 atoms): 29 to 194 s each on 16 vCPUs (AMD EPYC, Intel Xeon).", "RPBE single point on a slab in our DFT code, with a search for lower electronic states, 2 runs (84 to 87 atoms): 28 to 32 s each on 16 vCPUs (AMD EPYC).", "searches for saddles and their ends with a learned potential, and not DFT (87 atoms): 20 s on one shared H100.", "rev-vdW-DF2 force constants of an adsorbate by finite differences in our DFT code (87 atoms): 204 s on 16 vCPUs (AMD EPYC)."]}